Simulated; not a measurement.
{"formula": "YPd6Au5", "space_group": "Cmmm", "property": "electric field gradients and quadrupole couplings", "method": {"name": "r²SCAN", "program": "our DFT code", "known_error": "These runs use's own PAW data, which differ from the ground state's."}, "notes": ["The gradients are for atoms at rest. Vzz is the tensor's principal value of largest size. A coupling is the size of eQVzz/h, for the isotope's tabulated quadrupole moment Q (Stone, IAEA, INDC(NDS)-0833, 2021). A site's number counts its element's sites in the structure's order.", "Spin–orbit coupling is left out, which can move the gradients at and beside Au. In our tests it moved some heavy elements' by next to nothing, and Bi's in Bi₂Se₃ by over half."], "caution": "Some of these results are doubtful; see the notes after them.", "structure": {"cell": {"a": 4.208, "b": 12.48, "c": 7.654}, "sites": [["Y", "2a", 0, 0, 0], ["Pd", "4l", 0, 0.5, 0.2515], ["Pd", "8n", 0, 0.1686, 0.2538], ["Au", "2d", 0, 0, 0.5], ["Au", "4i", 0, 0.3307, 0], ["Au", "4j", 0, 0.3365, 0.5]], "relaxed_in": "r²SCAN", "starting_structure": "a calculated one from the Open Quantum Materials Database"}, "values": {"sites": {"Y": {"Vzz_1e21_V_per_m2": 2.17, "asymmetry": 0.92}, "Pd1": {"Vzz_1e21_V_per_m2": -5.56, "asymmetry": 0.29, "isotope": "105Pd", "quadrupole_coupling_size_MHz": 88.8, "highest_NQR_line_MHz": 26.2}, "Pd2": {"Vzz_1e21_V_per_m2": 4.61, "asymmetry": 0.38, "isotope": "105Pd", "quadrupole_coupling_size_MHz": 73.6, "highest_NQR_line_MHz": 21.5}, "Au1": {"Vzz_1e21_V_per_m2": -1.8, "asymmetry": 0.65, "Vzz_axis": "along b", "isotope": "197Au", "quadrupole_coupling_size_MHz": 23.8, "highest_NQR_line_MHz": 12.7}, "Au2": {"Vzz_1e21_V_per_m2": -9.1, "asymmetry": 0.19, "Vzz_axis": "along c", "isotope": "197Au", "quadrupole_coupling_size_MHz": 120, "highest_NQR_line_MHz": 60.5}, "Au3": {"Vzz_1e21_V_per_m2": 2.65, "asymmetry": 0.98, "isotope": "197Au", "quadrupole_coupling_size_MHz": 35.0, "highest_NQR_line_MHz": 20.2}}}, "ground_state": {"method": "r²SCAN", "program": "our DFT code", "energy_above_hull_meV_per_atom": 0, "magnetic_order": "none"}, "notes_on_the_results": {"notes": ["At Au1, a coarser mesh of k-points changes the gradient by 18%.", "At Au3, a coarser mesh of k-points changes the gradient by 5%.", "By Löwdin's projections in our DFT code, Au1's d orbitals hold 9.75 electrons, and dxy + dx²−y² − (dxz + dyz)/2 − dz² is +0.01, with z along the axis of Vzz; Au2's d orbitals hold 9.68 electrons, and dxy + dx²−y² − (dxz + dyz)/2 − dz² is −0.02, with z along the axis of Vzz; Au3's d orbitals hold 9.75 electrons, and dxy + dx²−y² − (dxz + dyz)/2 − dz² is −0.01, with z along the axis of Vzz. These counts move charge from anions to cations, so they compare only between sites with like neighbours, and to about 0.03 electron. A positive imbalance makes Vzz more positive, but uneven p orbitals, which aren't counted, often outweigh it.", "The gradient at Pd1 and Pd2 is what is left of large parts that cancel. In our repeats of gradients over 0.3 × 10²¹ V/m² that passed our other checks, our DFT code's and VASP's sizes differed by over a quarter at 3 of 36 sites of Pd.", "The gradient at Au1, Au2 and Au3 is less sure than the known error says. Those of linear gold(I) were 11 to 38% too small, and those of square-planar gold(III) up to 1.9 mm/s off, most of all where the measured one is near zero.", "At Y, Pd1 and Pd2, a coarser mesh of k-points may change the gradient by up to a quarter, or by 0.04 × 10²¹ V/m² where it is small.", "Where the asymmetry is near 1, Vzz's sign and axis say little."]}, "run_times": {"this_property": ["Our DFT code, r²SCAN single point with electric field gradients (12 atoms, 900 k-points): 3.3 min on 4 vCPUs (Intel Xeon).", "Our DFT code, r²SCAN single point with electric field gradients on a coarser k-mesh as a check (12 atoms, 432 k-points): 26 s on 4 vCPUs (Intel Xeon).", "Our DFT code, r²SCAN single point (12 atoms, 432 k-points): 66 s on 4 vCPUs (AMD EPYC).", "Together these used 19 vCPU-minutes."]}}